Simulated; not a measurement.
{"formula": "Cs2LiAsS4", "space_group": "Fddd", "property": "refractive index and optical absorption", "method": {"name": "r²SCAN+rVV10 by independent particles, moved to HSE06's gap, without excitons, local fields, phonons or spin–orbit coupling", "program": "dft", "known_error": "In our tests on 54 crystals with direct gaps over 1.2 eV, it missed the refractive index measured below the gap by 3% on average, while Abbe numbers were about a quarter too high, and absorption near the edge was often only half the measured."}, "notes": ["The onsets share the error of HSE06's gap. In our tests on 150 semiconductors to which it gave 1 to 4 eV, HSE06 missed the measured gap by 0.3 eV on average, and was up to about 1 eV too narrow in ionic ones.", "The remaining notes are on the crystal's structure and ground state.", "The gap in r²SCAN+rVV10 is typically 20 to 30% too narrow, by our tests."], "values": {"refractive_index_at_long_wavelengths": 1.95, "electronic_permittivity": 3.8, "refractive_index_at_589_nm": 2.01, "refractive_index_at_589_nm_by_polarisation": {"along a": 2.03, "along b": 2.01, "along c": 2.0}, "birefringence_at_long_wavelengths": 0.035, "birefringence_at_589_nm": 0.036, "abbe_number": 21, "onset_of_direct_absorption_at_1_per_μm_eV": 3.6, "onset_above_band_gap_eV": 0.32, "onset_of_direct_absorption_at_10_per_μm_eV": 3.95, "direct_absorption_at_589_nm_per_μm": 0, "efficiency_of_an_ideal_solar_cell_0.5_μm_thick_by_direct_absorption_percent": 1.0}, "structure": {"origin_choice": 2, "cell": {"a": 5.879, "b": 13.419, "c": 24.481}, "sites": [["Cs", "16g", 0.125, 0.125, 0.3015], ["Li", "8a", 0.125, 0.125, 0.125], ["As", "8b", 0.125, 0.125, 0.625], ["S", "32h", 0.0937, 0.2823, 0.8248]], "relaxed_in": "r²SCAN+rVV10", "starting_structure": "a calculated one from the Alexandria database"}, "ground_state": {"method": "r²SCAN+rVV10", "program": "dft", "energy_above_hull_meV_per_atom": 30, "magnetic_order": "none"}, "notes_on_the_results": {"notes": ["Every transition is moved up by 0.83 eV, which makes the least direct gap 3.27 eV, as in HSE06. That is also its band gap.", "The transition across r²SCAN+rVV10's least direct gap, at Γ, is forbidden or nearly so: its Kane energy 2|p|²/m is under 0.01 eV. The first transition at that point whose mean Kane energy is 1 eV or more lies 0.63 eV higher.", "Direct absorption that is under 1 per μm, but can still matter in a thick piece, begins at the least direct gap of 3.27 eV.", "Some polarisation reaches 1 per μm at 3.52 eV, and at 3.72 eV all of them do, a spread of 0.20 eV. By axis, it is first reached at 3.72 eV along a, 3.60 eV along b and 3.52 eV along c.", "Up to 10 eV, the mean ε₂, smoothed by 0.1 eV, has peaks of 1.4 at 4.6 eV, 9.9 at 7.6 eV and 6.0 at 9.3 eV.", "The remaining notes are on the crystal's structure and ground state.", "The crystal lies 30 meV per atom above another structure of this formula, one from our own calculations in space group Fddd too but with its atoms arranged differently."]}, "run_times": {"this_property": ["HSE06 single point with band energies (16 atoms, 24 k-points, bands at 2 k-points): 42 s on 16 vCPUs (Intel Xeon).", "r²SCAN+rVV10 single point with independent-particle optics (16 atoms, 48 k-points, 24-point k-mesh for the optics, 145 bands, k·p interpolation between the k-points): 1.8 min on 4 vCPUs (Intel Xeon).", "r²SCAN+rVV10 single point with independent-particle optics (16 atoms, 48 k-points, 1 k-point for the optics, 31 empty bands): 67 s on 4 vCPUs (Intel Xeon).", "Together these used 23 vCPU-minutes."]}}